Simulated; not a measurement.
{"material": "RhPb", "structure_type": "space group P6/mmm", "space_group": "P6/mmm (191)", "method": "Plane-wave PAW DFT, on a perfect, fully ordered crystal. r²SCAN, PBEsol and RPBE each relaxed it at 0 K within its space group, and searched its primitive cell for a lower electronic or magnetic state. Each keeps its own lattice. The main method is r²SCAN, whose lattice and moments any further method takes, with no such search. Spin–orbit coupling is left out unless it's named. The linearised Boltzmann equation was solved with harmonic phonons and their couplings from density-functional perturbation theory. It leaves out thermal expansion, anharmonicity, defects, and scattering by other electrons or by spins. A mean resistivity is that of the mean conductivity. A mean free path is the Fermi surface's ρλ over the resistivity, unless it's weighted by the current.", "lab_check": "This method missed its lab check. At room temperature the main method differed from the measured phonon-limited resistivities of 10 compounds by a factor of 1.6 on average (7 too low). Studies of one compound can differ by 70%. It differed from 16 less certain values, most of which include defects' resistance, by a factor of 1.9 on average (15 too low).", "conventional_cell_by_method": {"r²SCAN": {"a_A": 5.7052, "c_A": 4.4605}, "PBEsol": {"a_A": 5.6628, "c_A": 4.4428}, "RPBE": {"a_A": 5.7999, "c_A": 4.5582}}, "primitive_cell_in_r²SCAN": {"vectors_A": [[5.7052, 0.0, 0.0], [-2.8526, 4.9409, 0.0], [0.0, 0.0, 4.4605]], "fractional_sites": [["Rh", 0.5, 0.0, 0.0], ["Rh", 0.0, 0.5, 0.0], ["Rh", 0.5, 0.5, 0.0], ["Pb", 0.0, 0.0, 0.0], ["Pb", 0.3333, 0.6667, 0.5], ["Pb", 0.6667, 0.3333, 0.5]]}, "doubts": ["Some of these results are doubtful; see the notes after them."], "no_result_at_295_K": {"r²SCAN": "Its harmonic phonons have imaginary modes, of up to 9.9i meV, beside which the resistivity has no converged value. With any such modes left out, the bulk's mean came to 15.5 µΩ cm at 295 K, which may be far off.", "PBEsol": "Its harmonic phonons have imaginary modes, of up to 9.7i meV, beside which the resistivity has no converged value. With any such modes left out, the bulk's mean came to 14.1 µΩ cm at 295 K, which may be far off.", "RPBE": "Its harmonic phonons have imaginary modes, of up to 9.5i meV, beside which the resistivity has no converged value. With any such modes left out, the bulk's mean came to 17 µΩ cm at 295 K, which may be far off.", "r²SCAN with spin–orbit coupling": "Its harmonic phonons have imaginary modes, of up to 11i meV, beside which the resistivity has no converged value. With any such modes left out, the bulk's mean came to 16.8 µΩ cm at 295 K, which may be far off."}, "no_result_at_373_K": {"r²SCAN": "Its harmonic phonons have imaginary modes, of up to 9.9i meV, beside which the resistivity has no converged value. With any such modes left out, the bulk's mean came to 19.6 µΩ cm at 373 K, which may be far off.", "PBEsol": "Its harmonic phonons have imaginary modes, of up to 9.7i meV, beside which the resistivity has no converged value. With any such modes left out, the bulk's mean came to 17.9 µΩ cm at 373 K, which may be far off.", "RPBE": "Its harmonic phonons have imaginary modes, of up to 9.5i meV, beside which the resistivity has no converged value. With any such modes left out, the bulk's mean came to 21.5 µΩ cm at 373 K, which may be far off.", "r²SCAN with spin–orbit coupling": "Its harmonic phonons have imaginary modes, of up to 11i meV, beside which the resistivity has no converged value. With any such modes left out, the bulk's mean came to 21.3 µΩ cm at 373 K, which may be far off."}, "no_result_at_673_K": {"r²SCAN": "Its harmonic phonons have imaginary modes, of up to 9.9i meV, beside which the resistivity has no converged value. With any such modes left out, the bulk's mean came to 35.3 µΩ cm at 673 K, which may be far off.", "PBEsol": "Its harmonic phonons have imaginary modes, of up to 9.6i meV, beside which the resistivity has no converged value. With any such modes left out, the bulk's mean came to 32.6 µΩ cm at 673 K, which may be far off.", "RPBE": "Its harmonic phonons have imaginary modes, of up to 9.4i meV, beside which the resistivity has no converged value. With any such modes left out, the bulk's mean came to 38.8 µΩ cm at 673 K, which may be far off.", "r²SCAN with spin–orbit coupling": "Its harmonic phonons have imaginary modes, of up to 11i meV, beside which the resistivity has no converged value. With any such modes left out, the bulk's mean came to 37.9 µΩ cm at 673 K, which may be far off."}, "notes_on_the_results": {"doubts": ["In r²SCAN and RPBE the program warned that its phonons hadn't converged with their meshes.", "Its lattice has imaginary harmonic phonons at 295 K in r²SCAN, PBEsol, RPBE and r²SCAN with spin–orbit coupling, of up to 11i meV. Whether the real crystal keeps this structure wasn't calculated."]}, "run_times": ["r²SCAN relaxation of the crystal, with a search for lower electronic states, in the DFT code (6 atoms): 41 s on 32 vCPUs (AMD EPYC).", "PBEsol relaxation of the crystal, with a search for lower electronic states, in the DFT code (6 atoms): 59 s on 32 vCPUs (Intel Xeon).", "RPBE relaxation of the crystal, with a search for lower electronic states, in the DFT code (6 atoms): 35 s on 32 vCPUs (Intel Xeon).", "r²SCAN phonons and phonon-limited resistivity, in the DFT code, 2 runs (6 atoms): 3,223 to 3,463 s each on 32 vCPUs (AMD EPYC, AMD EPYC 9755).", "PBEsol phonons and phonon-limited resistivity, in the DFT code, 2 runs (6 atoms): 1,197 to 2,736 s each on 32 vCPUs (AMD EPYC, Intel Xeon).", "RPBE phonons and phonon-limited resistivity, in the DFT code, 2 runs (6 atoms): 2,505 to 2,697 s each on 32 vCPUs (AMD EPYC, AMD EPYC 9755).", "r²SCAN with spin–orbit coupling phonons and phonon-limited resistivity, in the DFT code, in which at least one calculation stopped for want of memory, 2 runs: 15,417 to 38,547 s each on 32 vCPUs (AMD EPYC 9755, Intel Xeon).", "r²SCAN with spin–orbit coupling phonons and phonon-limited resistivity, in the DFT code, 2 runs (6 atoms): 368 to 534 s each on one H100.", "r²SCAN phonons and phonon-limited resistivity, in the DFT code (6 atoms): 438 s on one H100."]}